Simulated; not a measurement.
{"formula": "BaAg2SiTe3S", "space_group": "Cm", "property": "spin–orbit splittings at the band edges", "method": {"name": "r²SCAN with spin–orbit coupling", "program": "dft", "known_error": "In our tests on 11 semiconductors with no atom heavier than tellurium, r²SCAN's split-off energies were typically 5% under the measured ones (in Carrier and Wei, arXiv:cond-mat/0403409), while its gaps are usually too narrow, and its spin splittings have had only one test against measurement (Sakano et al., arXiv:1205.3005)."}, "notes": ["The bands, and so the gap, were made self-consistent with spin–orbit coupling, with no atom moved.", "Coordinates of k are in the reciprocal axes of the conventional cell.", "The remaining notes are on the crystal's structure and ground state.", "r²SCAN+rVV10 puts Cu's and Ag's filled d levels too high, so such a compound's gap is typically 0.6 to 1.1 eV too narrow, and can close."], "values": {"r²SCAN_gap_without_the_coupling_eV": 0.85, "r²SCAN_gap_with_the_coupling_eV": 0.86, "valence_top_at": "zone-boundary point k = (1, 0, −0.5)", "conduction_bottom_at": "zone-boundary point k = (1, 0, −0.5)", "valence_spin_splitting_meV": 8, "valence_spin_splitting_coefficient_α_eV_Å": 0.23, "conduction_spin_splitting_meV": 0, "conduction_spin_splitting_coefficient_α_eV_Å": 0.13}, "structure": {"cell": {"a": 8.87, "b": 10.448, "c": 6.552, "beta": 129.08}, "sites": [["Ag", "4b", 0, 0.24, 0], ["Ba", "2a", 0.4491, 0, 0.4528], ["Si", "2a", -0.0065, 0, 0.5405], ["Te", "2a", 0.6488, 0, 0.1205], ["Te", "4b", 0.1441, 0.1975, 0.5181], ["S", "2a", 0.0182, 0, 0.8829]], "relaxed_in": "r²SCAN+rVV10", "starting_structure": "a calculated one from the Open Quantum Materials Database"}, "ground_state": {"method": "r²SCAN+rVV10", "program": "dft", "energy_above_hull_meV_per_atom": 59, "magnetic_order": "none"}, "notes_on_the_results": {"notes": ["Without the coupling, neither edge is a threefold level that lies clear of the other bands, so no split-off energy is given.", "Spins at the valence edge: the band's two branches lie 7.6 meV apart. The edge lies 0.019 Å⁻¹ from the zone-boundary point k = (1, 0, −0.5), where time reversal makes them meet, and under 1 meV higher than the band there. Near that point they part by 2αk, with a linear coefficient α of 0.23 eV Å across [1 0 0] and next to nothing along it. The spins turn the opposite way to k as k goes round the point, in Dresselhaus's pattern. Their component along any one axis makes up at most 58% of their squared length, with each direction of k weighted by its splitting squared. Rashba's pattern makes up 2% of the spins' squared length, with the same weights.", "Spins at the conduction edge: the band's two branches lie within 1 meV of each other. Near the zone-boundary point k = (1, 0, −0.5) they part by 2αk, with a linear coefficient α of 0.13 eV Å along [0 1 0], 0.08 along [2 0 −1], and next to nothing at right angles to both. The spins mix Rashba's pattern with Dresselhaus's. Their component along any one axis makes up at most 71% of their squared length, with each direction of k weighted by its splitting squared. Rashba's pattern makes up 78% of the spins' squared length, with the same weights."]}, "run_times": {"this_property": ["r²SCAN single point, 2 runs (8 atoms): 12 s (48 k-points) and 32 s (168 k-points) on 4 vCPUs (AMD EPYC).", "r²SCAN single point with band energies, 3 runs (8 atoms, 48 k-points): from 17 s (bands at 11 k-points) to 33 s (bands at 93 k-points) on 4 vCPUs (AMD EPYC), summing to 68 s.", "r²SCAN+SOC single point with band energies (8 atoms, 48 k-points, with a search for the band edges over many further k-points): 57 s on 16 vCPUs (AMD EPYC).", "Together these used 23 vCPU-minutes."]}}